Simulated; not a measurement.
{"formula": "ZnInGa", "space_group": "C2/m", "property": "optical response and colour of a metal", "method": {"name": "r²SCAN", "program": "dft", "known_error": "In our tests on 21 metals, its reflectance near 633 nm missed the measured one by 4 percentage points in the median, but by 19 to 28 in copper, TiN and AuAl₂, and in an earlier test by 38 in VN."}, "notes": ["The spectrum is that of independent particles, without local fields or spin–orbit coupling. The free electrons' damping isn't calculated, but taken as 0.1 eV. The transitions between bands are smeared by 0.1 eV, and their lifetimes, which would smooth peaks and dips, are left out.", "A reflectance is a flat surface's at normal incidence, and the colour is that of its mirror reflection in daylight. They and ε are means over polarisations. The film is free-standing and has that mean ε, and the sunlight is AM1.5G. The sphere is far smaller than the wavelength, and a value for a range is a mean over photon energy.", "The lowest plasmon is taken as the first energy at which ε₁ rises through zero with an ε₂ under 2, or under 5 if that zero is sharp. The strongest peak of energy loss can lie far higher. Over 8 eV ε₁ often grazes zero, so the plasmon can be many eV wide, and another zero could have counted. Its energy hasn't been tested against measurement."], "values": {"unscreened_plasma_energy_of_free_electrons_eV": 7.73, "least_unscreened_plasma_energy_over_polarisations_eV": 6.6, "polarisation_of_plasmon_and_onset": "in the direction in which the crystal conducts best", "lowest_plasmon_eV": 12.12, "interband_onset_eV": null, "reflectance_percent": {"450 nm": 85, "550 nm": 84, "633 nm": 83, "650 nm": 83}, "permittivity_at_633_nm": {"ε1": -40, "ε2": 32}, "interband_ε2": {"0.5 eV": 110, "0.75 eV": 123, "1 eV": 84, "1.25 eV": 70, "1.5 eV": 57, "2 eV": 30, "3 eV": 8.9, "5 eV": 1.6}, "plasmonic_quality_−ε1/ε2_at_633_nm": 1.3, "colour_CIELAB": {"L*": 94, "a*": 0, "b*": 0, "C*": 1}, "sunlight_absorbed_by_an_opaque_piece_percent": 16, "daylight_through_a_10_nm_film_percent": 10, "width_of_hyperbolic_range_eV": 0.0, "absorption_of_a_small_sphere_in_water_um2_per_um3": {"400 to 700 nm": 4.6, "700 to 1350 nm": 1.5}, "mean_interband_ε2_from_800_to_2500_nm": 89}, "structure": {"cell": {"a": 9.364, "b": 4.148, "c": 7.49, "beta": 124.96}, "sites": [["Zn", "4i", 0.1502, 0, 0.1886], ["In", "4i", 0.4241, 0, 0.1541], ["Ga", "4i", 0.1645, 0, 0.5539]], "relaxed_in": "r²SCAN", "starting_structure": "a calculated one from the Alexandria database"}, "ground_state": {"method": "r²SCAN", "program": "dft", "energy_above_hull_meV_per_atom": 62, "magnetic_order": "none"}, "notes_on_the_results": {"notes": ["The free electrons' plasma energy is 7.73 eV (8.5 at 7° from a, 7.9 along b and 6.6 nearly perpendicular to the ab plane). The plasmon is given for light polarised in the direction in which the crystal conducts best. With the transitions between bands, the lowest plasmon lies at 12.12 eV, where that polarisation's ε₁ rises through zero and ε₂, with the free electrons' part, is 0.24.", "For light polarised in the direction in which the crystal conducts best, the ε₂ of the transitions between bands is already over 1 at 0.3 eV, the lowest energy that is looked at, so no onset is given. A clear window, in which it stays under 1 just above the plasmon, is looked for only where the plasmon lies under 5 eV.", "At 633 nm, depending on the polarisation, the reflectance runs from 80 to 89%, a contrast of 10 points by the unrounded values.", "The absorption of a small sphere of it in water has no strong, clear peak between 0.5 and 5 eV, but rises to 57 μm² per μm³ by 5 eV. The sphere's plasmon needs ε₁ near −3.5 and a small ε₂."]}, "run_times": {"this_property": ["r²SCAN single point with independent-particle optics (6 atoms, 576 k-points, 288-point k-mesh for the optics, 75 bands, k·p interpolation between the k-points): 1.9 min on 4 vCPUs (AMD EPYC)."]}}